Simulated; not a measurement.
{"film": "amorphous In–Ga oxide (In:Ga = 2:1)", "defect": "one added H", "method": "Plane-wave PAW DFT in VASP 6.6.1, with the potentials In_d, Ga_d_GW, Zn, O and H, at 450 eV, in a periodic amorphous cell of about 72 metal atoms, made self-consistent at the one k-point (¼, ¼, ¼). Each run begins with a rough one in PBEsol, which in a charged cell gives a BRMIX warning, as it starts from neutral atoms. Every run is a single point at a structure that r²SCAN relaxed in our DFT code, in a cell that a learned potential had quenched. A defect's structure is a minimum from a search about one site. It needn't be the lowest there, nor its charge the stable one. The cell has one defect for about 100 O, and a uniform background cancels any charge. Its O are matched to the perfect film's by the least movement, which also names any vacant site, and a distance from the defect is from the nearest of that site and its H. The O K edge is the absorption of X-rays by one O's 1s electron, in the dipole approximation, as the mean of three polarisations. The cell is made self-consistent, without spin, with a whole 1s electron or half of one taken from that O and from the cell, in the meta-GGA r²SCAN or LAK. With that density held, the empty levels are found at four special k-points. A line's energy is its level, plus the cost in total energy of the whole hole in the same functional, plus one constant for each method, which puts crystalline ZnO's highest peak at 537.6 eV, the median of seven published spectra, which span 1.1 eV. Lines are Gaussians, 1 eV wide at half height, and there are no vibrations or excitations of a second electron. Everything is for 528 to 548 eV. The edge is where the cross-section first reaches 0.25 Mb, the mean energy is weighted by it, and a peak is a maximum that stands out by 3% of the highest. An initial-state shift is the depth of r²SCAN's 1s level with no hole, less the mean in the perfect cell. For that, the levels of the half of the atoms that lie furthest from the defect are aligned with the perfect cell's. The O is the hydroxyl's, or at a vacancy the one within 4 Å whose level the vacancy changes most, up or down. It's compared with the O at the same site of the perfect film. A film's spectrum would be the mean over all its O. The initial-state shifts aren't corrected for the charged defect's periodic images or background. In, Ga and Zn count as bonded to O within 2.65, 2.35 and 2.5 Å, and to H within 2.45, 2.2 and 2.25, and H to O within 1.3.", "film's_making": "The film is modelled by 8 cubic, periodic and stoichiometric cells of 180 atoms, with no surface and no hydrogen of their own. A learned potential cooled each from a melt, at 10 K/ps from 1,900 to 700 K, at no pressure. r²SCAN relaxed the cells to zero pressure, though a cube keeps a shear stress of about 1 GPa, and aged them: it put a vacancy (neutral, and +2) or a proton at each O, or a hydride beside each metal atom, relaxed, undid that and relaxed again, and kept any form that was over 0.04 eV lower with no O–O or metal–metal bond. A wider search can still find lower ones. A sputtered or ALD film isn't made so, and its structure may differ.", "known_errors": "At three sites in r²SCAN with a whole hole, a 3×3×3 mesh in place of the four k-points changed the cross-section by 1% on average, and moved the edge and peaks by at most 0.1 eV, though a faint peak can come or go. No larger cell was tried, and no second code has repeated a spectrum.", "lab_check": "Six measured peaks of crystalline β-Ga₂O₃, In₂O₃ and Mg(OH)₂ were compared with our nearest ones. On the scale that we had fixed beforehand, from the highest peaks of ZnO and MgO, r²SCAN's with a whole hole were 1.0 eV off on average, or 30% of the peaks' spacing, which misses our bar of 15%. That matched different peaks of MgO, so after seeing the spectra we set the scale here on ZnO alone. On it the miss is 0.5 eV (15%) with a whole hole in either functional, which is no fresh test. Half a hole does as well on the oxides, but gives no separate first peak in the hydroxide. The heights weren't checked, and we found no measured spectrum of a film like these or of a defect.", "series": "O K edges: added H atoms in amorphous In–Ga oxide (In:Ga = 2:1)", "cell": {"name": "cell 6, site 120", "atoms_with_no_defect": "In48 Ga24 O108", "side_Å": 13.28, "film's_density_g/cm³": 6.44}, "charge": "+1", "hydrogen_is": "a hydroxyl", "atoms_within_4_Å_of_the_defect_or_described_below,_by_their_numbers_in_this_cell,_xyz_in_Å": "H 180: 0.00 0.00 0.00; O 88: 0.36 0.68 0.63; O 141: -0.81 -1.39 -0.80; In 27: -0.20 -0.13 2.48; In 16: 2.30 1.02 -0.22; O 170: 1.48 0.12 -2.07; O 174: -1.97 1.67 -0.57; In 30: -2.67 -0.57 -0.40; O 165: -2.22 -0.85 1.71; In 35: -0.41 -0.79 -2.82; In 2: -0.55 3.00 0.13; O 171: 1.14 2.60 -1.26; O 177: 3.11 -0.74 0.48; O 120: 0.05 -2.21 2.41; In 42: -0.33 -3.42 -0.83; O 72: -2.52 -0.20 -2.64; O 175: 0.92 -2.62 -2.47; Ga 52: 1.23 1.88 -2.99; O 114: 1.66 0.30 3.36; O 173: -0.42 1.27 -3.64; O 160: -0.38 3.23 2.20", "O": "atom 88", "is": "a hydroxyl's O", "neighbours_(and_how_many_O_each_metal_has)": "In at 2.09 Å (5 O), In at 2.14 Å (6 O), In at 2.55 Å (6 O); H at 0.992 Å", "from_the_defect_Å": 0.99, "in_the_perfect_film": "In at 2.02 Å (5 O), In at 2.04 Å (5 O), In at 2.14 Å (6 O)", "moved_from_there_Å": 0.34, "initial-state_shift_in_r²SCAN_eV": 0.9, "of_which_the_change_from_the_perfect_film_eV": 1.54, "absorption_in_the_perfect_film": {"cross-section_in_Mb_at_every_0.5_eV_from_528_eV": {"r²SCAN, whole hole": "0.00 0.00 0.00 0.00 0.02 0.06 0.16 0.32 0.56 0.78 0.86 0.75 0.56 0.45 0.49 0.63 0.72 0.77 0.76 0.74 0.78 0.84 0.83 0.67 0.50 0.43 0.42 0.41 0.39 0.37 0.36 0.35 0.34 0.32 0.31 0.30 0.32 0.34 0.33 0.31 0.31", "r²SCAN, half a hole": "0.00 0.00 0.00 0.02 0.05 0.10 0.19 0.33 0.51 0.72 0.83 0.79 0.68 0.54 0.56 0.65 0.76 0.83 0.81 0.84 0.94 1.06 1.02 0.86 0.70 0.61 0.57 0.52 0.48 0.45 0.44 0.42 0.41 0.38 0.36 0.36 0.38 0.37 0.36 0.35 0.33", "LAK, whole hole": "0.00 0.00 0.00 0.00 0.02 0.07 0.17 0.33 0.56 0.76 0.84 0.73 0.55 0.46 0.53 0.67 0.72 0.74 0.72 0.70 0.74 0.78 0.77 0.63 0.48 0.42 0.41 0.41 0.39 0.37 0.36 0.35 0.33 0.31 0.30 0.29 0.31 0.32 0.31 0.30 0.29"}, "peaks_in_eV_(and_Mb)": {"r²SCAN, whole hole": "532.9 (0.86), 536.7 (0.78), 538.7 (0.85), 546.5 (0.34)", "r²SCAN, half a hole": "533.0 (0.83), 538.6 (1.07)", "LAK, whole hole": "533.0 (0.84), 536.6 (0.74), 538.7 (0.79), 546.5 (0.32)"}, "edge_eV": {"r²SCAN, whole hole": 531.31, "r²SCAN, half a hole": 531.24, "LAK, whole hole": 531.28}, "mean_energy_eV": {"r²SCAN, whole hole": 538.33, "r²SCAN, half a hole": 538.53, "LAK, whole hole": 538.26}}, "absorption_with_the_defect": {"cross-section_in_Mb_at_every_0.5_eV_from_528_eV": {"r²SCAN, whole hole": "0.00 0.00 0.00 0.00 0.00 0.00 0.00 0.00 0.01 0.05 0.13 0.29 0.52 0.71 0.74 0.65 0.57 0.71 1.08 1.35 1.23 1.13 1.06 1.06 1.11 1.02 0.89 0.71 0.51 0.41 0.36 0.31 0.25 0.23 0.27 0.29 0.28 0.28 0.29 0.32 0.33", "r²SCAN, half a hole": "0.00 0.00 0.00 0.00 0.00 0.00 0.00 0.01 0.03 0.08 0.16 0.30 0.48 0.64 0.68 0.60 0.51 0.45 0.58 0.79 0.97 1.07 1.06 1.17 1.34 1.48 1.52 1.32 1.01 0.75 0.56 0.40 0.32 0.34 0.36 0.35 0.34 0.34 0.35 0.38 0.38", "LAK, whole hole": "0.00 0.00 0.00 0.00 0.00 0.00 0.00 0.00 0.01 0.04 0.11 0.26 0.47 0.67 0.75 0.70 0.62 0.74 1.10 1.35 1.19 1.06 1.03 1.02 1.07 0.98 0.84 0.70 0.52 0.42 0.37 0.33 0.26 0.23 0.26 0.29 0.28 0.27 0.28 0.31 0.32"}, "peaks_in_eV_(and_Mb)": {"r²SCAN, whole hole": "534.8 (0.75), 537.5 (1.36), 539.9 (1.11)", "r²SCAN, half a hole": "534.8 (0.68), 540.8 (1.53)", "LAK, whole hole": "535.0 (0.75), 537.5 (1.35), 540.0 (1.07)"}, "edge_eV": {"r²SCAN, whole hole": 533.39, "r²SCAN, half a hole": 533.35, "LAK, whole hole": 533.48}, "mean_energy_eV": {"r²SCAN, whole hole": 539.31, "r²SCAN, half a hole": 540.0, "LAK, whole hole": 539.33}}, "change_from_the_perfect_film_eV": {"edge": {"r²SCAN, whole hole": 2.08, "r²SCAN, half a hole": 2.1, "LAK, whole hole": 2.2}, "mean energy": {"r²SCAN, whole hole": 0.99, "r²SCAN, half a hole": 1.47, "LAK, whole hole": 1.06}}, "run_times": ["r²SCAN ground state, with core levels and field gradients, in VASP, 2 runs (180 to 181 atoms): 545 to 758 s each on 16 vCPUs (AMD EPYC, Intel Xeon).", "r²SCAN single point with a core hole, and its absorption at that density, in VASP, 2 runs (180 to 181 atoms): 1,964 to 3,385 s each on 16 vCPUs (AMD EPYC, Intel Xeon).", "r²SCAN single point with half a core hole, and its absorption at that density, in VASP, 2 runs (180 to 181 atoms): 1,515 to 1,837 s each on 16 vCPUs (AMD EPYC).", "LAK single point with a core hole, and its absorption at that density, in VASP, 2 runs (180 to 181 atoms): 1,948 to 2,682 s each on 16 vCPUs (AMD EPYC, Intel Xeon).", "LAK ground state, with core levels and field gradients, in VASP, 2 runs (180 to 181 atoms): 870 to 1,063 s each on 16 vCPUs (AMD EPYC)."]}